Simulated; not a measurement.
{"formula": "Mg2SeBr2", "space_group": "R-3m", "property": "band gap under pressure", "method": {"name": "r²SCAN+rVV10, from cells of slightly less and more volume with the shape and atoms relaxed, at 0 K", "program": "dft", "known_error": "In our tests of r²SCAN on nine mostly stiff crystals without moments, the gap's dE/d ln V was on average 1.0 eV from the measured one and its dE/dP 7 meV per GPa, though a soft crystal's error per GPa can be many times that."}, "notes": ["Its molecules, chains or layers are only weakly bound to one another, so the modulus, and any slope per GPa, is rough.", "The remaining notes are on the crystal's structure and ground state.", "The gap in r²SCAN+rVV10 is typically 20 to 30% too narrow, by our tests."], "caution": "Some of these results are doubtful; see the notes after them.", "structure": {"cell": {"a": 3.842, "c": 28.182}, "sites": [["Mg", "6c", 0, 0, 0.3895], ["Se", "3a", 0, 0, 0], ["Br", "6c", 0, 0, 0.2243]], "relaxed_in": "r²SCAN+rVV10", "starting_structure": "a calculated one from the Alexandria database"}, "values": {"gap_slope_with_pressure_meV_per_GPa": 19.8, "gap_slope_with_log_volume_eV": -0.51, "least_direct_gap_slope_with_log_volume_eV": -2.52, "hydrostatic_bulk_modulus_GPa": 25.6}, "ground_state": {"method": "r²SCAN+rVV10", "program": "dft", "energy_above_hull_meV_per_atom": 2, "band_gap_eV": 3.73, "magnetic_order": "none"}, "notes_on_the_results": {"notes": ["With 2% less and more volume (steps of 0.02 in ln V), and the shape and atoms relaxed, the pressure changes by +0.58 and −0.45 GPa, which is a bulk modulus of 25.6 GPa. Each 1% of volume changes a by 0.18% and c by 0.64%.", "The r²SCAN+rVV10 gap changes by +13 meV when squeezed and by −7 meV when stretched, so dE/d ln V is −0.51 eV and dE/dP is 19.8 meV per GPa. The two sides differ, so that slope is rough.", "The least direct gap changes by +56 meV when squeezed and by −45 meV when stretched, so its dE/d ln V is −2.52 eV and its dE/dP is 98.5 meV per GPa.", "A slope of under 1 eV in the volume is within the method's error, so even its sign is unsure."]}, "run_times": {"this_property": ["r²SCAN+rVV10 relaxation in a fixed cell, 7 runs (5 atoms, 432 k-points): from 5 s (1 step) to 12 s (3 steps) on 16 vCPUs (Intel Xeon), summing to 45 s.", "r²SCAN+rVV10 single point with band energies, 3 runs (5 atoms, 100 k-points): from 9 s (bands at 29 k-points) to 11 s (bands at 40 k-points) on 4 vCPUs (Intel Xeon), summing to 30 s.", "Together these used 14 vCPU-minutes."]}}